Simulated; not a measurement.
{"formula": "Ni4Nb2O9", "space_group": "Pbcn", "property": "core-level shift in X-ray photoemission", "of": {"line": "Ni 2p", "reference": "NiAl, in space group 221"}, "method": {"name": "r²SCAN without a U or spin–orbit coupling, with a core electron taken out of one atom in a supercell of 120 atoms, and the valence electrons relaxed (ΔSCF). Our own script subtracts the reference crystal's result", "program": "VASP 6.6.1, with our DFT code and pydefect 0.10.1 for a charged supercell's images", "known_error": "Our only tests on magnets were ten lines of Fe, Co, Ni, NiO, Co₃Sn₂S₂, CuBi₂O₄ and VN (to which r²SCAN gives moments), of which divalent Cu's lay 1.5 eV below the measured one, and the others from 0.7 below to 0.4 above, while in ionic oxides without moments most lines were about 1 eV too high."}, "notes": ["The hole leaves the supercell charged. The screening part includes a correction of +0.33 eV for its periodic images, with the electrons' permittivity of 5.3 to 5.7 that our DFT code gives in PBEsol+U.", "Counted from the valence band's top, as the known error's measurements of such crystals are too, a shift tells as much of that top as of the atom's charge. Counted from the Fermi level, as most spectra are, the line would lie higher by up to that top's real distance from the conduction band. The top is r²SCAN's, whose error differs between kinds of state, so a small shift between two crystals with unlike tops may be the functional's.", "A positive shift is a higher binding energy than the reference's. The initial-state part is from the level's depth in the ground state, and the screening part is positive where the hole is screened less well than in the reference. Satellites, vibrations and surfaces are left out.", "The level's depth is from the crystal's own cell, and the screening part from two runs of the supercell with the same settings, with the hole and without. There the hole's atom is a species of its own, and the others may have softer PAW files.", "The reference was calculated at its measured structure.", "The remaining notes are on the crystal's structure and ground state.", "In our tests on oxides of divalent Mn or Ni, the gap in r²SCAN with a U was mostly too narrow, by up to 1.8 eV.", "r²SCAN+U can choose the wrong magnetic order, or give one to a crystal that really has none."], "caution": "Some of these results are doubtful; see the notes after them.", "structure": {"cell": {"a": 8.734, "b": 5.078, "c": 14.343}, "sites": [["Ni", "8d", 0.1638, -0.004, 0.187], ["Ni", "8d", 0.1649, 0.0067, 0.502], ["Nb", "8d", 0.0303, 0.5041, 0.8551], ["O", "4c", 0, 0.785, 0.25], ["O", "8d", 0.0048, 0.1652, 0.0856], ["O", "8d", 0.1491, 0.348, 0.2512], ["O", "8d", 0.1654, 0.3338, 0.5967], ["O", "8d", 0.1698, 0.3288, 0.9274]], "relaxed_in": "r²SCAN+U (U = 2.4 eV on Ni)", "starting_structure": "a measured one from the Crystallography Open Database"}, "values": {"binding_energy_shift_eV": null, "counted_from": "the valence band's top", "reference_counted_from": "the Fermi level"}, "ground_state": {"method": "r²SCAN+U", "program": "our DFT code", "energy_above_hull_meV_per_atom": 12, "magnetic_order": "ferrimagnetic"}, "notes_on_the_results": {"notes": ["Without any hole, VASP's electrons ended with other moments or a much narrower gap, and so not in the crystal's own state. These numbers are that other state's, and aren't counted as this crystal's values.", "These are the figures that aren't counted. Ni1: 853.25 eV, which is 0.45 higher than in NiAl: −0.68 from the level's depth in the ground state, and +1.13 from the screening of the hole. Ni2: 853.18 eV, which is 0.38 higher than in NiAl: −0.40 from the level's depth in the ground state, and +0.78 from the screening of the hole. Their mean over the atoms is 853.21 eV, which is 0.41 higher than in NiAl: −0.54 from the level's depth in the ground state, and +0.96 from the screening of the hole.", "The spins were started in the crystal's ferrimagnetic order, but without its U. The reference, NiAl, is calculated with no moments allowed, so any shift includes what the moments themselves do. The calculated moment on Ni, if it is real, would split the line into a multiplet. That is left out, since the level is averaged over both spins, so a spectrum's tallest peak may lie elsewhere. The hole changes its atom's valence moment from 1.6 to 0.7 μB at Ni1. A real line then has satellites, and this is the energy of its best screened part.", "In r²SCAN, whose gaps are usually too narrow, the hole at Ni1 and Ni2 pulls an empty level down to the valence band, and 0.2 electrons fall into it. That makes the energy less sure than usual. If a real hole does so too, its line has satellites, and this is the energy of its best screened part.", "The remaining notes are on the crystal's structure and ground state.", "Its opposed Ni moments are equal, as in an antiferromagnet, and it counts as ferrimagnetic only because no symmetry relates their sites."]}, "run_times": {"this_property": ["Our DFT code, PBEsol+U DFPT permittivity and Born charges with their ground state (60 atoms, 30 k-points, 48-point k-mesh for the field's response in a reduced basis, spin-polarised): 19 min on 32 vCPUs (AMD EPYC).", "pydefect, image-charge correction: 2 s on 4 vCPUs (Intel Xeon).", "Its runs, timed or not, include those on its reference."]}}